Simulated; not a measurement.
{"formula": "Ag7Ga", "space_group": "Fm-3m", "property": "plasma frequency and Fermi velocity", "method": {"name": "r²SCAN", "program": "The DFT code and BoltzTraP2 26.3.1", "known_error": "In our tests on 28 metals, its plasma frequencies missed the measured ones by 13% in the median and were mostly too high, most of all in the magnets Fe and FeSn, at 1.7 and 2.6 times the measured."}, "notes": ["BoltzTraP2 interpolated the bands from 897 irreducible k-points. The sums over the Fermi surface are at 300 K, without spin–orbit coupling. The plasma frequency is Drude's, unscreened. All electrons are taken to have one mean free path λ, which isn't calculated. Correlations that make electrons heavier are left out."], "structure": {"cell": {"a": 8.172}, "sites": [["Ag", "4a", 0, 0, 0], ["Ag", "24d", 0, 0.25, 0.25], ["Ga", "4b", 0.5, 0.5, 0.5]], "relaxed_in": "r²SCAN", "starting_structure": "a calculated one from the Alexandria database"}, "values": {"plasma_frequency_eV": 6.98, "rms_fermi_velocity_1e5_m_per_s": 11.5, "resistivity_times_mean_free_path_1e-16_ohm_m2": 12.3}, "ground_state": {"method": "r²SCAN", "program": "dft", "energy_above_hull_meV_per_atom": 11, "magnetic_order": "none"}, "notes_on_the_results": {"notes": ["On their own k-mesh, these sums have 0.24 states per eV and atom at the Fermi level."]}, "run_times": {"this_property": ["r²SCAN single point with band energies, 3 runs (8 atoms, 7×7×7 k-mesh): from 9 s (bands at 29 k-points) to 16 s (bands at 145 k-points) on 4 vCPUs (AMD EPYC), summing to 37 s.", "r²SCAN single point with band energies, 6 runs (8 atoms, 7×7×7 k-mesh): from 8 s (bands at 364 k-points) to 14 s (bands at 320 k-points) on 16 vCPUs (AMD EPYC), summing to 71 s.", "BoltzTraP2, band interpolation and Boltzmann transport, 5 runs (8 atoms, 3 bands): from 8 s (29 irreducible k-points) to 20 s (897 irreducible k-points) on 4 vCPUs (AMD EPYC), summing to 55 s.", "Together these used 25 vCPU-minutes."]}}